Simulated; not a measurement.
{"formula": "Co2FeV3(PO4)6", "space_group": "P1", "property": "effective masses", "method": {"name": "r²SCAN+U without spin–orbit coupling or phonons, as the bare bands' conductivity masses, averaged over each edge's carriers at 300 K", "program": "The DFT code and BoltzTraP2 26.3.1"}, "notes": ["A carrier's mass is the harmonic mean over directions.", "The distance to the next band is the least at one k-point, among the states within 0.1 eV of the edge.", "A density-of-states mass is that of one band with both spins which would hold as many carriers.", "The moments are held in their order, which a real crystal may have lost at 300 K. Another order, even of nearly the same energy, can halve or double a heavy mass.", "Values are capped at 50 mₑ. A heavier mass is only rough, and the interpolation's noise can make it far too light.", "These masses can depend strongly on the U, and with the same U two codes differed by a quarter in one of our tests. Real carriers in such a crystal may hop as small polarons, which are left out.", "Coordinates of k are in the reciprocal axes of the conventional cell.", "The remaining notes are on the crystal's structure and ground state.", "In our tests on oxides, the gap in r²SCAN with a U missed measured ones by 0.5 eV on average, and was about as often too wide as too narrow.", "r²SCAN+U can choose the wrong magnetic order, or give one to a crystal that really has none.", "With a U, an order of the d orbitals can distort a crystal far more than it really does."], "caution": "Some of these results are doubtful; see the notes after them.", "values": {"electron_mass_mₑ": 24, "electron_masses_by_direction_mₑ": {"at 8° from [10−1]": 16, "at 23° from the normal to the ac plane": 22, "at 6° from [111]": "over 50"}, "electron_density_of_states_mass_mₑ": 11, "effective_density_of_conduction_states_at_300_K_per_cm3": 9e+20, "conduction_bottom_at": "near k = (0.03, 0.41, 0.61)", "distance_to_the_next_conduction_band_of_its_spin_eV": 0.01, "distance_to_the_conduction_bottom_of_the_other_spin_eV": 0.93, "hole_mass_mₑ": 13, "hole_masses_by_direction_mₑ": {"at 6° from c": 5.4, "at 12° from the normal to the ac plane": 29, "at 8° from the normal to the bc plane": "over 50"}, "hole_density_of_states_mass_mₑ": 7.1, "effective_density_of_valence_states_at_300_K_per_cm3": 4.7e+20, "valence_top_at": "zone-boundary point k = (0.5, 0.5, 0.5)", "distance_to_the_next_valence_band_of_its_spin_eV": 0.12, "distance_to_the_valence_top_of_the_other_spin_eV": 1.58}, "structure": {"cell": {"a": 8.396, "b": 8.411, "c": 8.417, "alpha": 60.92, "beta": 60.94, "gamma": 60.93}, "sites": [["Co", "1a", 0, 0, 0], ["Co", "1a", 0.4997, 0.4998, 0.4987], ["Fe", "1a", 0.3571, 0.3569, 0.3563], ["V", "1a", 0.1433, 0.1432, 0.1442], ["V", "1a", 0.6393, 0.6426, 0.6404], ["V", "1a", 0.8562, 0.8559, 0.8563], ["P", "1a", 0.0424, 0.7502, 0.4576], ["P", "1a", 0.2492, 0.5439, 0.9569], ["P", "1a", 0.4563, 0.0434, 0.7502], ["P", "1a", 0.5436, 0.9565, 0.2485], ["P", "1a", 0.7508, 0.4569, 0.044], ["P", "1a", 0.9569, 0.2497, 0.5437], ["O", "1a", 0.0046, 0.1795, 0.3826], ["O", "1a", 0.0612, 0.9142, 0.2594], ["O", "1a", 0.0855, 0.7416, 0.937], ["O", "1a", 0.1133, 0.3138, 0.5089], ["O", "1a", 0.1803, 0.3825, 0.0033], ["O", "1a", 0.239, 0.591, 0.4488], ["O", "1a", 0.2575, 0.0619, 0.914], ["O", "1a", 0.3128, 0.5102, 0.113], ["O", "1a", 0.3823, 0.0037, 0.1776], ["O", "1a", 0.4088, 0.5546, 0.7593], ["O", "1a", 0.4481, 0.2387, 0.5906], ["O", "1a", 0.4919, 0.885, 0.688], ["O", "1a", 0.5072, 0.1139, 0.3116], ["O", "1a", 0.5529, 0.7601, 0.4066], ["O", "1a", 0.5918, 0.447, 0.2407], ["O", "1a", 0.6161, 0.9959, 0.8225], ["O", "1a", 0.6915, 0.4907, 0.8854], ["O", "1a", 0.7418, 0.9389, 0.0847], ["O", "1a", 0.7596, 0.4093, 0.5529], ["O", "1a", 0.8218, 0.6176, 0.9972], ["O", "1a", 0.8836, 0.6892, 0.4917], ["O", "1a", 0.915, 0.2582, 0.0654], ["O", "1a", 0.9384, 0.0856, 0.7411], ["O", "1a", 0.9946, 0.8224, 0.6173]], "relaxed_in": "r²SCAN+U (U = 2.3 eV on Co, 2.5 eV on Fe and 1 eV on V)", "starting_structure": "a calculated one from the Alexandria database"}, "ground_state": {"method": "r²SCAN+U", "program": "dft", "energy_above_hull_meV_per_atom": 12, "magnetic_order": "ferrimagnetic", "kind_of_order_is_decided_in_this_method": false}, "notes_on_the_results": {"notes": ["Electrons, whose edge lies at a point near k = (0.03, 0.41, 0.61): 16.4 mₑ at 8° from [10−1], 21.5 at 23° from the normal to the ac plane and 61 at 6° from [111], with a harmonic mean of 24.2. Their density-of-states mass, that of one band with both spins which would hold as many carriers as all their valleys do, is 10.9 mₑ. At the edge's own wavevector, the next band of its spin lies 0.11 eV higher. Among the states within 0.1 eV of the edge, that vertical distance falls to about 0.01 eV. The other spin's edge lies about 0.93 eV higher.", "Holes, whose edge lies at the zone-boundary point k = (0.5, 0.5, 0.5): 5.44 mₑ at 6° from c, 29.3 at 12° from the normal to the ac plane and 66 at 8° from the normal to the bc plane, with a harmonic mean of 12.9. Their density-of-states mass, that of one band with both spins which would hold as many carriers as all their valleys do, is 7.05 mₑ. At the edge's own wavevector, the next band of its spin lies 0.27 eV lower. Among the states within 0.1 eV of the edge, that vertical distance falls to about 0.12 eV. The other spin's edge lies about 1.58 eV lower.", "HSE06 puts the conduction bottom near k = (0, 0.33, −0.33), so the electrons' masses may differ from these.", "The gap of these bands, 0.35 eV, is well under HSE06's, 1.56, but HSE06 can overstate the gaps of such compounds, so either may be the nearer.", "The real crystal may be a metal, without these band edges.", "The remaining notes are on the crystal's structure and ground state.", "The crystal's structure is within 0.1 Å of space group R3.", "The crystal's relaxation began in space group R3 with 36 atoms in the primitive cell, and didn't keep that symmetry.", "The magnetic order is undecided, since the lowest states are too close to rank with confidence.", "The gap depends on the order: in r²SCAN+U and on the same k-points, another state, with opposed spins and no net moment, has a gap that is 0.07 eV wider."], "on_the_method": {"known_error": "We have no test on magnets or on bands as narrow as its electrons' and holes', whose masses depend strongly on the functional and the U, and whose real carriers often hop as small polarons."}}, "run_times": {"this_property": ["r²SCAN+U single point with band energies, 6 runs (36 atoms, 180 k-points, spin-polarised): from 2.6 min (bands at 1 k-point) to 6.5 min (bands at 320 k-points) on 16 vCPUs (AMD EPYC), summing to 25 min.", "BoltzTraP2, band interpolation and Boltzmann transport (36 atoms, 6 bands, 326 irreducible k-points): 5 s on 4 vCPUs (AMD EPYC).", "Together these used 6.7 vCPU-hours."]}}